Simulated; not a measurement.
{"formula": "BaCu2Ge2O7", "space_group": "Pnma", "property": "magnetic ground state among collinear orders", "method": {"name": "r²SCAN", "program": "dft", "known_error": "On insulators without a U in our tests, it told rightly whether a magnet has a net moment or is an antiferromagnet in 124 of 135, missed measured ordered moments by 0.4 μB on average, and gave an order to 9 of 22 that really have none. Its competing phases and elements may have used one too. Put on one zero, their energies agreed within 0.13 meV per atom in nine of ten, but about one magnetic run in fifty ended in another state."}, "notes": ["The moments are spins alone, and a site's is that within a sphere whose radius is about 0.4 of its atom's shortest bond.", "A label such as O2 counts that element's sites, in the structure's order."], "caution": "Some of these results are doubtful; see the notes after them.", "structure": {"cell": {"a": 7.059, "b": 13.359, "c": 7.07}, "sites": [["Ba", "4c", 0.0198, 0.25, 0.0494], ["Cu", "8d", 0.2178, 0.5047, 0.7946], ["Ge", "8d", 0.0093, 0.1301, 0.5252], ["O", "4c", 0.3978, 0.25, 0.9984], ["O", "8d", 0.0791, 0.1164, 0.7596], ["O", "8d", 0.1779, 0.5469, 0.533], ["O", "8d", 0.1872, 0.1348, 0.3528]], "relaxed_in": "r²SCAN", "starting_structure": "a measured one from the Crystallography Open Database"}, "values": {"magnetic_order": "antiferromagnetic", "kind_of_order_is_decided_in_this_method": true, "net_moment_μB_per_formula_unit": 0.0, "site_moments_μB": {"Cu": [0.63, -0.63], "O2": [0.07, -0.07], "O4": [0.07, -0.07]}, "list_of_orders": [{"order": "the ground state's order (spins opposed in all of the Cu–Cu pairs at 3.54 Å, all at 3.62 Å and all at 6.57 Å)", "energy_meV_per_magnetic_atom": -50}, {"order": "spins opposed in all of the Cu–Cu pairs at 3.54 Å, none at 3.62 Å and all at 6.57 Å", "energy_meV_per_magnetic_atom": -50}, {"order": "spins opposed in all of the Cu–Cu pairs at 3.54 Å, half at 3.62 Å and half at 6.57 Å", "energy_meV_per_magnetic_atom": -50}, {"order": "spins opposed in all of the Cu–Cu pairs at 3.54 Å, all at 3.62 Å and none at 6.57 Å", "energy_meV_per_magnetic_atom": -50}, {"order": "parallel spins", "energy_meV_per_magnetic_atom": 0}]}, "measured": ["The measured magnetic order is antiferromagnetic, canted, with a weak ferromagnetic moment, down to 2 K, by SQUID magnetometry, on a polycrystal (Tsukada et al., arXiv:cond-mat/9902251, 1999).", "A real order can be non-collinear, or repeat over a longer distance than any of the few arrangements that are calculated."], "ground_state": {"method": "r²SCAN", "program": "dft", "energy_above_hull_meV_per_atom": 1}, "notes_on_the_results": {"notes": ["By their coarse meshes of k-points, the list's energies can be several meV off.", "Spins are opposed in all of the Cu–Cu pairs at 3.57 Å and in all at 3.59 Å.", "This is the lowest state found from 33 collinear starts. The list's distances and energies, per Cu, are from rougher runs with fewer k-points, on the structure relaxed from parallel spins. With the two compared states relaxed and with the full k-points, this state lies 54 meV per Cu below parallel spins. The list leaves out further states, from −49 up.", "Without a U, the gap in r²SCAN of a compound with moments on an open d shell can be several times too narrow."]}}